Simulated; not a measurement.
{"formula": "HfZr2", "space_group": "Cmcm", "property": "optical response and colour of a metal", "method": {"name": "r²SCAN", "program": "dft", "known_error": "In our tests on 21 metals, its reflectance near 633 nm missed the measured one by 4 percentage points in the median, but by 19 to 28 in copper, TiN and AuAl₂, and in an earlier test by 38 in VN."}, "notes": ["The spectrum is that of independent particles, without local fields or spin–orbit coupling. The free electrons' damping isn't calculated, but taken as 0.1 eV. The transitions between bands are smeared by 0.1 eV, and their lifetimes, which would smooth peaks and dips, are left out.", "A reflectance is a flat surface's at normal incidence, and the colour is that of its mirror reflection in daylight. They and ε are means over polarisations. The film is free-standing and has that mean ε, and the sunlight is AM1.5G. The sphere is far smaller than the wavelength, and a value for a range is a mean over photon energy. The dip is the lowest clear local minimum from 390 to 750 nm, and its place is only rough.", "The lowest plasmon is taken as the first energy at which ε₁ rises through zero with an ε₂ under 2, or under 5 if that zero is sharp. The strongest peak of energy loss can lie far higher. Over 8 eV ε₁ often grazes zero, so the plasmon can be many eV wide, and another zero could have counted. Its energy hasn't been tested against measurement."], "structure": {"cell": {"a": 3.233, "b": 16.798, "c": 5.107}, "sites": [["Hf", "4c", 0, 0.055, 0.25], ["Zr", "4c", 0, 0.3911, 0.25], ["Zr", "4c", 0, 0.7208, 0.25]], "relaxed_in": "r²SCAN", "starting_structure": "a calculated one from the Open Quantum Materials Database"}, "values": {"unscreened_plasma_energy_of_free_electrons_eV": 3.79, "least_unscreened_plasma_energy_over_polarisations_eV": 3.22, "polarisation_of_plasmon_and_onset": "along c", "lowest_plasmon_eV": 9.6, "interband_onset_eV": null, "reflectance_percent": {"450 nm": 60, "550 nm": 63, "633 nm": 60, "650 nm": 60}, "permittivity_at_633_nm": {"ε1": -1.1, "ε2": 30}, "dip_in_reflectance": {"wavelength_nm": 700, "reflectance_percent": 59}, "interband_ε2": {"0.5 eV": 29, "0.75 eV": 52, "1 eV": 42, "1.25 eV": 34, "1.5 eV": 35, "2 eV": 29, "3 eV": 17, "5 eV": 7.8}, "plasmonic_quality_−ε1/ε2_at_633_nm": 0.04, "colour_CIELAB": {"L*": 83, "a*": -2, "b*": 1, "C*": 3}, "sunlight_absorbed_by_an_opaque_piece_percent": 39, "daylight_through_a_10_nm_film_percent": 16, "width_of_hyperbolic_range_eV": 0.0, "absorption_of_a_small_sphere_in_water_um2_per_um3": {"400 to 700 nm": 11, "700 to 1350 nm": 3.9}, "mean_interband_ε2_from_800_to_2500_nm": 40}, "ground_state": {"method": "r²SCAN", "program": "dft", "energy_above_hull_meV_per_atom": 38, "magnetic_order": "none"}, "notes_on_the_results": {"notes": ["The free electrons' plasma energy is 3.79 eV (3.9 along a, 3.2 along b and 4.2 along c). The plasmon is given for light polarised along c, where the crystal conducts best. That polarisation's ε₁ first rises through zero at 0.43 eV, but with an ε₂ of 48 that is too damped to count as a plasmon. The lowest zero that is sharp, or has little loss, is the plasmon at 9.60 eV. By axis, the lowest plasmons are: 7.83 eV (a zero at 0.61 eV is too damped) along a, 7.68 eV (a zero at 0.63 eV is too damped) along b and none under 8 eV (a zero at 0.43 eV is too damped) along c.", "Up to 8 eV, the mean ε₂ of the transitions between bands has a local peak of 55 at 0.8 eV. For light polarised along c, the ε₂ of the transitions between bands is already over 1 at 0.3 eV, the lowest energy that is looked at, so no onset is given. A clear window, in which it stays under 1 just above the plasmon, is looked for only where the plasmon lies under 5 eV.", "At 633 nm, by axis, ε is 7.4 + 25i along a, 7.3 + 26i along b and −18 + 39i along c. Depending on the polarisation, it reflects 54% along a, 54% along b and 72% along c, a contrast of 19 points by the unrounded values.", "The absorption of a small sphere of it in water has no strong, clear peak between 0.5 and 5 eV, but rises to 69 μm² per μm³ by 5 eV. The sphere's plasmon needs ε₁ near −3.5 and a small ε₂.", "From 1.70 eV to 2.35 eV, ε₁ is negative for one polarisation and positive for another, and that is the widest of several such stretches. But to count as hyperbolic it has to be larger in size than ε₂ in both, and no such range is 0.05 eV wide. Within that stretch it comes nearest at 1.94 eV, where ε is 7.3 + 25i along a, 7.3 + 26i along b and −17 + 40i along c.", "The remaining notes are on the crystal's structure and ground state.", "The crystal lies 38 meV per atom above another structure of this formula, one from OQMD in space group P6/mmm."]}, "run_times": {"this_property": ["r²SCAN single point with independent-particle optics (6 atoms, 450 k-points, 225-point k-mesh for the optics, 122 bands, k·p interpolation between the k-points): 5.5 min on 4 vCPUs (Intel Xeon)."]}}